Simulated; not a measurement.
{"formula": "Cu3ZnF7", "space_group": "R3m", "property": "relaxed structure and formation energy", "method": {"name": "r²SCAN+U (U = 3 eV on Cu)", "program": "dft", "known_error": "On oxides, oxysalts and halides of mono- and divalent Cu in our tests, each left out of the fit of its elements' energies, it missed measured formation enthalpies by 0.02 eV per atom on average. Its competing phases and elements may have used any of our builds. Put on one zero, their energies agreed within 0.13 meV per atom in nine of ten, but about one magnetic run in fifty ended in another state."}, "notes": ["A learned potential took the relaxation's first steps, and DFT finished it. No distortion of lower symmetry was looked for, except any that an order of spins or orbitals brings, so the crystal may be unstable against one.", "The hull is built from a list of measured and predicted phases of these elements, in the same method. Most of those were relaxed by a learned potential and then loosely by DFT, which in a few left the potential's cell as it was.", "The energies of the metals with a U, and of O₂, F₂ and Cl₂, each have a shift that is fitted to measured formation enthalpies.", "The states at the Fermi level are averaged over about 0.1 eV.", "A label such as F1 counts that element's sites, in the structure's order.", "The formation energy is relative to Cu's fitted energy, hcp Zn and F₂'s fitted energy.", "Our list of phases has no other structure of this formula, so none was compared.", "r²SCAN+U can choose the wrong magnetic order, or give one to a crystal that really has none."], "caution": "Some of these results are doubtful; see the notes after them.", "values": {"formation_energy_eV_per_atom": -1.819, "energy_above_hull_meV_per_atom": 172, "band_gap_eV": 0.0, "states_at_fermi_level_per_eV_per_atom": 0.34, "unenhanced_sommerfeld_coefficient_mJ_per_K2_per_mol_of_atoms": 0.8, "density_g_per_cm3": 4.22, "volume_Å3_per_atom": 13.92, "magnetic_order": "ferromagnetic", "kind_of_order_is_decided_in_this_method": false, "net_moment_μB_per_formula_unit": 2.0, "dimensions_of_bonding": 3, "is_polar": true, "nearest_neighbours_Å": {"Zn–F": 1.86, "Cu–F": 1.91}, "neighbours": {"Cu": "5 F at 1.91 to 2.11 Å [CuF₅ trigonal bipyramid]", "Zn": "4 F (3 at 1.86 and 1 at 2.02 Å) [ZnF₄, with angles of 100 and 117°]", "F1": "1 Zn at 2.02 Å and 3 Cu at 2.11 Å", "F2": "1 Zn at 1.86 Å and 1 Cu at 1.91 Å (Zn–F–Cu 143°)", "F3": "3 Cu (1 at 1.99 and 2 at 2.06 Å)"}, "shortest_distances_of_other_pairs_Å": {"Cu–Cu": 3.21, "Cu–Zn": 3.55}, "lowest_mixture_of_other_formulas": [{"formula": "CuF2", "space_group": "P2_1/c", "share_of_atoms": 0.682, "formation_energy_eV_per_atom": -1.878, "structure_is_from": "the Materials Project"}, {"formula": "ZnF2", "space_group": "P4_2/mnm", "share_of_atoms": 0.273, "formation_energy_eV_per_atom": -2.605, "structure_is_from": "the Materials Project"}, {"formula": "Cu", "share_of_atoms": 0.045}], "energy_above_that_mixture_meV_per_atom": 172}, "structure": {"cell": {"a": 8.625, "c": 7.128}, "sites": [["Cu", "9b", 0.124, 0.876, 0], ["Zn", "3a", 0, 0, 0.5758], ["F", "3a", 0, 0, 0.8598], ["F", "9b", 0.2105, 0.7895, 0.1972], ["F", "9b", 0.2025, 0.7975, 0.7752]], "relaxed_in": "r²SCAN+U (U = 3 eV on Cu)", "before_relaxation": {"source": "a calculated one from the Alexandria database", "space_group": "R3m", "cell": {"a": 8.733, "c": 7.26}, "sites": [["Cu", "9b", 0.1257, 0.8743, 0], ["Zn", "3a", 0, 0, 0.5744], ["F", "3a", 0, 0, 0.8592], ["F", "9b", 0.2097, 0.7903, 0.2039], ["F", "9b", 0.2097, 0.7903, 0.7922]]}}, "notes_on_the_results": {"notes": ["Through its 5 F, Cu shares edges with 2 Cu, and corners with 4 Cu (Cu–F–Cu 127°) and 2 Zn. Through its 4 F, Zn shares corners with 6 Cu.", "The lowest calculated mixture of competing phases rests on the fitted energy of Cu, with which that metal's compounds are usually off by 0.1 eV for each of its atoms, and seldom by over 0.3. Alloys and other metal-rich compounds of Cu are left out in r²SCAN+U, and one of them might lower the mixture.", "The magnetic order is undecided, since the lowest states are too close to rank with confidence.", "Occupations of the d shells' natural orbitals, out of 1 for each spin, with U = 3 eV on Cu: Cu, majority 1.00 × 4, 0.99 and minority 1.00 × 3, 0.99, 0.44.", "The electrons with a U may settle in several states, and this is the lowest that a search found in this cell.", "Any gap is under 0.05 eV. Its Fermi level lies about 0.3 eV above a gap of about 1.5 eV, with 1 electron between them for every 11 atoms.", "The crystal comes out as a metal with its U, which suits insulators: a U favours moments, and an order of charges or orbitals that would open a gap can be missed."]}, "run_times": {"relaxation_and_ground_state": ["The learned potential PET-MAD, first guess at the structure, which DFT may not use (11 atoms): 10 s on 4 vCPUs (Intel Xeon).", "r²SCAN+U single point, 8 runs (11 atoms): from 11 s (176 k-points, light settings) to 46 s (224 k-points, spin-polarised, light settings) on 4 vCPUs, summing to 3.3 min.", "r²SCAN+U single point, 11 runs (spin-polarised): from 8 s (22 atoms, 108 k-points, light settings) to 69 s (22 atoms, 400 k-points) on 16 vCPUs (AMD EPYC), summing to 4.7 min.", "r²SCAN+U search for the lowest filling of the orbitals, 2 runs (11 atoms, 3×3×3 k-mesh, spin-polarised, light settings): 15 to 45 s each on 4 vCPUs (AMD EPYC).", "r²SCAN+U relaxation (11 atoms, 7×7×7 k-mesh, spin-polarised, 7 steps): 24 s on 16 vCPUs (AMD EPYC).", "r²SCAN+U single point with band energies, 2 runs (11 atoms, 800 k-points, spin-polarised): 19 s (bands at 14 k-points) and 36 s (bands at 172 k-points) on 16 vCPUs (AMD EPYC).", "Together these used 1.9 vCPU-hours."]}}